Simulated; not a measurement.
{"formula": "MnSnSb2O8", "space_group": "Cmmm", "property": "relaxed structure and formation energy", "method": {"name": "r²SCAN+U (U = 1.7 eV on Mn)", "program": "dft", "known_error": "On oxides and halides with a U in our tests, it missed measured formation enthalpies by 0.03 eV per atom and volumes by 1% on average. Its competing phases and elements may have used any of our builds. Put on one zero, their energies agreed within 0.13 meV per atom in nine of ten, but about one magnetic run in fifty ended in another state."}, "notes": ["A learned potential took the relaxation's first steps, and DFT finished it. No distortion of lower symmetry was looked for, except any that an order of spins or orbitals brings, so the crystal may be unstable against one.", "The values with spin–orbit coupling rest on a further run, with no atom moved and the spins started along c. All the others leave it out.", "The hull is built from a list of measured and predicted phases of these elements, in the same method. Most of those were relaxed by a learned potential and then loosely by DFT, which in a few left the potential's cell as it was.", "The energies of the metals with a U, and of O₂, F₂ and Cl₂, each have a shift that is fitted to measured formation enthalpies.", "A label such as O1 counts that element's sites, in the structure's order.", "Our list of phases has no other structure of this formula, so none was compared.", "r²SCAN+U can choose the wrong magnetic order, or give one to a crystal that really has none."], "caution": "Some of these results are doubtful; see the notes after them.", "values": {"formation_energy_eV_per_atom": -1.809, "energy_above_hull_meV_per_atom": 26, "band_gap_eV": 0.0, "states_at_fermi_level_per_eV_per_atom": 0.04, "unenhanced_sommerfeld_coefficient_mJ_per_K2_per_mol_of_atoms": 0.09, "density_g_per_cm3": 6.34, "volume_Å3_per_atom": 11.9, "magnetic_order": "antiferromagnetic", "kind_of_order_is_decided_in_this_method": true, "net_moment_μB_per_formula_unit": 0.0, "formation_energy_with_spin_orbit_eV_per_atom": -1.8, "band_gap_with_spin_orbit_eV": 0.0, "states_at_fermi_level_with_spin_orbit_per_eV_per_atom": 0.04, "dimensions_of_bonding": 3, "is_polar": false, "nearest_neighbours_Å": {"Sb–O": 1.95, "Sn–O": 2.03, "Mn–O": 2.12}, "neighbours": {"Mn": "6 O (4 at 2.12 and 2 at 2.17 Å) [MnO₆ octahedron, angles 79 to 101°]", "Sn": "6 O (4 at 2.03 and 2 at 2.13 Å) [SnO₆ octahedron, angles 83 to 97°]", "Sb": "6 O (2 at 1.95, 2 at 2.01 and 2 at 2.06 Å) [SbO₆ octahedron, angles 78 to 102°]", "O1": "2 Sb at 2.01 Å and 1 Mn at 2.17 Å", "O2": "2 Sb at 2.06 Å and 1 Sn at 2.13 Å", "O3": "1 Sb at 1.95 Å, 1 Sn at 2.03 Å and 1 Mn at 2.12 Å"}, "shortest_distances_of_other_pairs_Å": {"Sb–Sb": 3.12, "Mn–Sn": 3.16, "Mn–Sb": 3.64, "Sn–Sb": 3.66}, "lowest_mixture_of_other_formulas": [{"formula": "MnSb2O6", "space_group": "P321", "share_of_atoms": 0.75, "formation_energy_eV_per_atom": -1.791, "structure_is_from": "the Materials Project"}, {"formula": "SnO2", "space_group": "P4_2/mnm", "share_of_atoms": 0.25, "formation_energy_eV_per_atom": -1.968, "structure_is_from": "the Materials Project"}], "energy_above_that_mixture_meV_per_atom": 26}, "structure": {"cell": {"a": 6.579, "b": 6.868, "c": 6.32}, "sites": [["Mn", "2a", 0, 0, 0], ["Sn", "2d", 0, 0, 0.5], ["Sb", "4l", 0, 0.5, 0.2468], ["O", "4i", 0, 0.3157, 0], ["O", "4j", 0, 0.3108, 0.5], ["O", "8o", 0.2038, 0, 0.2591]], "relaxed_in": "r²SCAN+U (U = 1.7 eV on Mn)", "before_relaxation": {"source": "a calculated one from the Alexandria database", "space_group": "Cmmm", "cell": {"a": 6.661, "b": 6.986, "c": 6.391}, "sites": [["Mn", "2a", 0, 0, 0], ["Sn", "2d", 0, 0, 0.5], ["Sb", "4l", 0, 0.5, 0.2468], ["O", "4i", 0, 0.3159, 0], ["O", "4j", 0, 0.3118, 0.5], ["O", "8o", 0.2025, 0, 0.2574]]}}, "notes_on_the_results": {"notes": ["The states at the Fermi level are averaged over about 0.1 eV. Its bands overlap so little that this average may be what gives it most of them, so they and the Sommerfeld coefficient are only rough.", "Through its 6 O, Mn shares edges with 2 Sn, and corners with 8 Sb. Through its 6 O, Sn shares edges with 2 Mn, and corners with 8 Sb. Through its 6 O, Sb shares edges with 2 Sb, and corners with 4 Mn and 4 Sn.", "The formation energy is relative to Mn's fitted energy, grey Sn, rhombohedral Sb and O₂'s fitted energy.", "The relaxed crystal is itself among the listed phases, one from Alexandria.", "Occupations of the d shells' natural orbitals, out of 1 for each spin, with U = 1.7 eV on Mn: Mn, majority 1.00 × 2, 0.99, 0.98, 0.97 and minority 0.10, 0.09, 0.03 × 2, 0.02.", "The electrons with a U may settle in several states, and this is the lowest that a search found in this cell.", "It has no gap, as the valence and conduction bands overlap, by at least 0.12 eV.", "With spin–orbit coupling it has no gap, as the valence and conduction bands overlap by at least 0.11 eV. Without it there is none, as they overlap by at least 0.12 eV. The two overlaps come from different k-points, so a change in them needn't all be the coupling's.", "The crystal comes out as a metal with its U, which suits insulators: a U favours moments, and an order of charges or orbitals that would open a gap can be missed."]}, "run_times": {"relaxation_and_ground_state": ["The learned potential PET-OMat, first guess at the structure, which DFT may not use (12 atoms): 8 s on 4 vCPUs (AMD EPYC).", "r²SCAN+U single point, 8 runs (spin-polarised): from 9 s (12 atoms, 144 k-points, light settings) to 12 s (24 atoms, 16 k-points, light settings) on 4 vCPUs (AMD EPYC), summing to 86 s.", "r²SCAN+U single point, 8 runs (spin-polarised): from 8 s (24 atoms, 72 k-points, light settings) to 50 s (24 atoms, 384 k-points) on 16 vCPUs (AMD EPYC), summing to 2.3 min.", "r²SCAN+U search for the lowest filling of the orbitals, 2 runs (spin-polarised, light settings): 7 s (12 atoms, 3×3×3 k-mesh) and 10 s (24 atoms, 12 k-points) on 4 vCPUs (AMD EPYC).", "r²SCAN+U relaxation (12 atoms, 256 k-points, spin-polarised, 6 steps): 18 s on 16 vCPUs (AMD EPYC).", "r²SCAN+U single point with band energies, 2 runs (24 atoms, 384 k-points, spin-polarised): 36 s (bands at 10 k-points) and 77 s (bands at 256 k-points) on 16 vCPUs (AMD EPYC).", "r²SCAN+U single point with density of states (24 atoms, 81 k-points, 648-point k-mesh for the density of states, spin-polarised): 40 s on 16 vCPUs (AMD EPYC).", "r²SCAN+U+SOC single point with density of states (24 atoms, 81 k-points, 648-point k-mesh for the density of states): 13 min on 16 vCPUs (AMD EPYC).", "r²SCAN+U+SOC single point with band energies (24 atoms, 81 k-points, bands at 12 k-points): 3.1 min on 16 vCPUs (AMD EPYC).", "Together these used 5.8 vCPU-hours."]}}